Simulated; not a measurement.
{"formula": "GaP", "space_group": "F-43m", "property": "a dopant's or impurity's charge states, levels and formation energy", "of": {"defect": "interstitial O"}, "series": ["Guests between the atoms in GaP (F-43m)", "O between the atoms in different crystals"], "results": {"r²SCAN": {"method": {"name": "r²SCAN supercell at one k-point, searched from several starting structures in PBEsol, corrected for its size, and set against HSE06's band edges, with the energies of the states that are stable or nearly so from a larger supercell of 128 atoms", "program": "VASP 6.6.1 for the supercells and the alignment of the band edges, and our DFT code for the host's permittivities, gap in HSE06 and competing phases, with our own scripts for the search, the relaxations and the size correction", "known_error": "As it's run here, against 10 measured levels of interstitials (all in Si or Ge), this method was 0.08 eV off on average, or 7% of the gap (18% at worst), where guessing mid-gap is 27% off. Any that it didn't find in the gap (2) count as at its edge. That passed our mark. The tests of the method as it's run here weren't blind: the calculation, and our rules for which values count, were refined after results on those cases had been seen, though nothing was fitted to them. Formation energies were checked only for 8 interstitial 3d metals in Si, and were 0.43 eV (16%) from measured ones on average, and mostly too low.", "formation_energies": "They are VASP's, all raised by 0.09 eV, which is our DFT code's difference from it on single points at a charge of 0, each with its own elements. That is because VASP's PAW files here are lighter."}, "values": {"host_band_gap_in_HSE06_eV": 2.26, "stable_charges": [0, -2], "further_charges_may_be_stable": true, "transition_levels": [{"charges": "0/-2", "above_valence_band_eV": 2.01, "below_conduction_band_eV": 0.25}], "formation_energy_with_fermi_level_at_valence_band_top_eV": {"0": 1.88, "-2": 5.9}, "formation_energy_with_fermi_level_in_mid_gap_eV": 1.88, "growth_for_these_energies": {"favours_the_defect": "most", "chemical_potentials_from_elements_at_0_K_eV": {"O": -3.2}, "in_equilibrium_with": ["solid GaPO₄ from the Materials Project"]}}, "bader_charges": {"method": "Bader's partition of r²SCAN's density in our DFT code, on VASP's structures and spins, in units of e. They are usually much smaller than formal charges.", "by_the_cell's_charge": {"0": {"guest": -1.47, "nearest_neighbours": [{"element": "Ga", "count": 1, "mean_charge": 1.15, "in_the_perfect_crystal": 0.92}, {"element": "P", "count": 1, "mean_charge": 0.28, "in_the_perfect_crystal": -0.92}]}, "−2": {"guest": -1.33, "nearest_neighbours": [{"element": "Ga", "count": 4, "mean_charge": 1.11, "in_the_perfect_crystal": 0.92}]}}}, "second_code": {"method": "Our DFT code repeated the stable states in r²SCAN as single points on VASP's structures and spins, with its own PAW files and its own energies of the elements. It then searched each for a lower electronic state, with the spin free and the atoms held. The structures, the band edges, any change in a larger supercell and any hydrogen-like estimate are taken from the first calculation, so those aren't checked.", "levels_above_valence_band": {"(0/−2)": {"VASP_eV": 2.01, "dft_eV": 1.99, "difference_as_percent_of_the_gap": -0.8}}, "formation_energy_from_the_elements_in_mid_gap": {"VASP_eV": -1.4, "dft_eV": -1.32, "difference_as_percent": 6.1}, "search_by_charge": {"0": "It found no state more than 0.05 eV lower.", "−2": "It found no state more than 0.05 eV lower."}}}, "HSE06": {"method": {"name": "HSE06 supercell at one k-point, with the atoms relaxed from where r²SCAN left them after a search in PBEsol, and corrected for its size, with r²SCAN's changes of energy in a larger supercell of 128 atoms", "program": "Our DFT code, after the semilocal runs in VASP 6.6.1, with our own scripts for the search, the relaxations and the size correction", "known_error": "As it's run here, against 9 measured levels of interstitials (all in Si or Ge), this method was 0.13 eV off on average, or 12% of the gap (28% at worst), where guessing mid-gap is 26% off. Any that it didn't find in the gap (2) count as at its edge. That missed our pass mark, since it lacked over a fifth of the levels. It gave no value for 1 more. The tests of the method as it's run here weren't blind: the calculation, and our rules for which values count, were refined after results on those cases had been seen, though nothing was fitted to them."}, "values": {"host_band_gap_eV": 2.26, "stable_charges": [0, -2], "further_charges_may_be_stable": true, "transition_levels": [{"charges": "0/-2", "above_valence_band_eV": 2.06, "below_conduction_band_eV": 0.2}]}}, "DD-RSH-CAM": {"method": {"name": "DD-RSH-CAM supercell at one k-point, with the atoms relaxed from where r²SCAN left them after a search in PBEsol, and corrected for its size, with r²SCAN's changes of energy in a larger supercell of 128 atoms", "program": "Our DFT code, after the semilocal runs in VASP 6.6.1, with our own scripts for the search, the relaxations and the size correction", "known_error": "As it's run here, against 9 measured levels of interstitials (all in Si or Ge), this method was 0.23 eV off on average, or 20% of the gap (54% at worst), and mostly too high, where guessing mid-gap is 26% off. Any that it didn't find in the gap (2) count as at its edge. That missed our pass mark, since it lacked over a fifth of the levels. It gave no value for 1 more. The tests of the method as it's run here weren't blind: the calculation, and our rules for which values count, were refined after results on those cases had been seen, though nothing was fitted to them."}, "values": {"host_band_gap_eV": 2.31, "stable_charges": [0, -2], "further_charges_may_be_stable": true, "transition_levels": [{"charges": "0/-2", "above_valence_band_eV": 2.09, "below_conduction_band_eV": 0.23}]}}}, "agreement": "The functionals r²SCAN, HSE06 and DD-RSH-CAM agree that this defect can turn negative (an acceptor level), and that it is stable at a charge of 0 and −2. A level counts here however deep it is, and needn't dope the crystal. Further charges may be stable in each. The one level that can be compared is (0/−2): r²SCAN, HSE06 and DD-RSH-CAM put it 89%, 91% and 90% of the way up their gaps, and differ by 2% of the gap. These results aren't independent: the hybrids start from r²SCAN's structures and spins, or from each other's, and try no other charge, and r²SCAN takes HSE06's band edges.", "formation_energy_from_the_elements_in_mid_gap": {"about": "The guest comes from its element at 0 K, and any atom that it replaces returns to its own, so no compound limits their chemical potentials. The Fermi level is in the middle of HSE06's gap, and each method has its own lowest charge there. The elements have r²SCAN's structures and magnetic orders in each method, but for weak moments and moves worth under 0.05 eV, and any change that r²SCAN found in a larger supercell is added in each. Unless it's noted otherwise, the r²SCAN and rev-vdW-DF2 values are VASP's, shifted by our DFT code's difference from it on single points in r²SCAN. The HSE06 value comes from the same code and supercells as its levels, with no dispersion forces. The rev-vdW-DF2 value comes from single points in VASP on r²SCAN's structures and spins, at each charge within 0.5 eV of the lowest in r²SCAN. HSE06's and rev-vdW-DF2's formation energies haven't been checked against measurements.", "r²SCAN": {"program": "VASP, shifted towards our DFT code", "charge": 0, "energy_eV": -1.32}, "HSE06": {"program": "our DFT code", "charge": 0, "energy_eV": -1.12, "by_charge_with_fermi_level_at_valence_band_top_eV": {"0": -1.12, "−2": 3.01}}, "rev-vdW-DF2": {"program": "VASP, shifted towards our DFT code", "charge": 0, "energy_eV": -1.37}, "agreement": {"on_the_sign": "they agree", "spread_eV": 0.25, "spread_as_percent_of_the_mean_size": 20}}, "explaining_quantities": {"about": "These are for the first supercell, and the charges that came out stable, except those whose energy is only an estimate. Each functional relaxes from the last one's structure, and stops once it's predicted to gain under 8 meV more (16 in r²SCAN, after its first step), so distances may be a few hundredths of an Å off its own minimum, or still the last one's. One k-point can split bonds that should be equal, by as much as 6% for a soft centre in a narrow gap, and so a splitting of that size doesn't show a real distortion. A guest's move off its site may be false too. Orbitals are Kohn–Sham ones at the supercell's one k-point, which misses the band edges, and count from that functional's own valence-band top with no correction for the cell's charge, so they aren't transition levels. The nearest atoms needn't all be bonded.", "host_band_edges_on_r²SCAN's_structure_with_the_mean_potentials_aligned": {"r²SCAN": {"valence_band_top_eV": 0.0, "conduction_band_bottom_eV": 1.85}, "HSE06": {"valence_band_top_eV": -0.25, "conduction_band_bottom_eV": 2.01}}, "host_static_permittivity_in_r²SCAN_principal_values": [11.4, 11.4, 11.4], "r²SCAN": {"moments_and_shares": "within VASP's atomic spheres", "by_charge": {"0": {"nearest_atoms_Å": {"P": [1.6, 2.77], "Ga": [1.84, 2.82]}, "largest_move_of_a_host_atom_Å": 0.47, "the_cell's_moment_μB": 0, "highest_filled_orbital": {"eV": -0.17, "percent_on_the_guest": 1}, "lowest_empty_orbital": {"eV": 2.3, "percent_on_the_guest": 1}}, "-2": {"nearest_atoms_Å": {"Ga": [2.05, 2.05, 2.07, 2.08]}, "largest_move_of_a_host_atom_Å": 0.31, "the_cell's_moment_μB": 0, "highest_filled_orbital": {"eV": 0.08, "percent_on_the_guest": 6}, "lowest_empty_orbital": {"eV": 2.3, "percent_on_the_guest": 0}}}}, "HSE06": {"moments_and_shares": "Hirshfeld's and Voronoi's, in our DFT code", "by_charge": {"0": {"nearest_atoms_Å": {"P": [1.6, 2.78], "Ga": [1.83, 2.82]}, "largest_move_of_a_host_atom_Å": 0.46, "the_cell's_moment_μB": 0, "highest_filled_orbital": {"eV": -0.24, "percent_on_the_guest": 1}, "lowest_empty_orbital": {"eV": 2.74, "percent_on_the_guest": 0}}, "-2": {"nearest_atoms_Å": {"Ga": [2.04, 2.04, 2.07, 2.07]}, "largest_move_of_a_host_atom_Å": 0.31, "the_cell's_moment_μB": 0, "highest_filled_orbital": {"eV": -0.02, "percent_on_the_guest": 2}, "lowest_empty_orbital": {"eV": 2.73, "percent_on_the_guest": 0}}}}, "DD-RSH-CAM": {"moments_and_shares": "Hirshfeld's and Voronoi's, in our DFT code", "by_charge": {"0": {"nearest_atoms_Å": {"P": [1.57, 2.79], "Ga": [1.8, 2.83]}, "largest_move_of_a_host_atom_Å": 0.44, "the_cell's_moment_μB": 0, "highest_filled_orbital": {"eV": -0.24, "percent_on_the_guest": 1}, "lowest_empty_orbital": {"eV": 2.8, "percent_on_the_guest": 0}}, "-2": {"nearest_atoms_Å": {"Ga": [2.03, 2.03, 2.05, 2.06]}, "largest_move_of_a_host_atom_Å": 0.33, "the_cell's_moment_μB": 0, "highest_filled_orbital": {"eV": -0.01, "percent_on_the_guest": 1}, "lowest_empty_orbital": {"eV": 2.79, "percent_on_the_guest": 0}}}}}, "structure": {"host": {"relaxed_in": "r²SCAN", "relaxed_by": "our DFT code", "cell": {"a": 5.452}, "sites": [["Ga", "4a", 0, 0, 0], ["P", "4c", 0.25, 0.25, 0.25]], "starting_structure": "a measured one from the Crystallography Open Database"}, "defect_in_r²SCAN": {"supercell_vectors_Å": [[-8.178, 0.0, 8.178], [0.0, 8.178, 8.178], [-8.178, 8.178, 0.0]], "the_16_nearest_atoms_from_the_guest_by_charge_Å": {"0": [["P", 1.21, -0.3, -1.0], ["Ga", -0.6, 1.53, 0.83], ["P", -1.84, 0.0, 2.08], ["Ga", -0.24, -1.53, -2.35], ["Ga", 2.54, -1.48, 0.5], ["P", -1.63, -2.72, -0.84], ["P", -1.69, 2.73, -0.83], ["Ga", -2.99, -1.36, 0.54], ["P", 1.08, 2.68, 1.9], ["P", 1.06, -2.72, 1.87], ["Ga", 2.37, 1.38, -2.15], ["Ga", -0.31, -1.36, 3.25], ["P", -1.62, -0.06, -3.56], ["Ga", -2.99, 1.3, -2.18], ["Ga", -0.29, -4.11, 0.52], ["P", 3.81, -0.06, 1.88]], "-2": [["Ga", 1.18, 1.19, 1.18], ["Ga", -1.18, 1.19, -1.18], ["Ga", 1.2, -1.19, -1.2], ["Ga", -1.2, -1.2, 1.2], ["P", 0.0, -2.84, 0.0], ["P", 2.85, 0.0, -0.01], ["P", -2.85, 0.0, 0.01], ["P", -0.01, 0.0, 2.85], ["P", 0.01, 0.0, -2.85], ["P", 0.0, 2.85, 0.0], ["Ga", 4.11, -1.37, 1.36], ["Ga", 1.36, -4.11, 1.36], ["Ga", 1.36, -1.37, 4.11], ["Ga", -4.11, -1.37, -1.36], ["Ga", -1.36, -4.12, -1.36], ["Ga", -1.36, -1.37, -4.11]]}}}, "notes": {"on all the methods": ["Charges from 0 to −2 were calculated, in a supercell of 54 atoms whose images lie 11.6 Å apart. There, at one mean-value k-point, away from Γ, VASP relaxed 37 defect structures with PBEsol, and then, with r²SCAN, the best at each charge that the defect held. A relaxation stops, often at its first step in the second functional, once it is predicted to gain under 4 meV more in the first or 8 meV in the second (16 after its first step), and that gain is counted. One that runs out of steps may have up to 50 meV left. The size correction (after Kumagai and Oba) uses a static permittivity of 11.4. Of the structures in PBEsol, 24 began from random places, at charges of 0 and −2, and two of these came to no usable end. Where PBEsol left other forms near the best there, the lowest few were relaxed in r²SCAN too. Last, two in PBEsol began from the best structure of a nearby charge. That stage found no clearly lower state that is counted. Since the first supercell's size can decide between close structures, two more of them, at a charge of 0, were relaxed in r²SCAN in a larger one too. No clearly lower state came of that.", "No run was made at a positive charge, since the search stops where PBEsol shows no level of the defect's own for more holes, so such a state isn't ruled out. That near the conduction-band bottom, and at so high a charge, (0/−2) may not lie in the gap at all, given the error of the correction for the cell's size.", "Only its likeliest places and some random ones were calculated, so a lower one may have been missed.", "A guest that takes a host atom's site, and leaves that atom between the others, can count as this defect too, but the search often misses such forms. The values aren't compared with those of the two as separate defects, which may cost less.", "Only the nearest neighbours are listed, so longer bonds may be left out.", "Every value leaves out spin–orbit coupling, which in r²SCAN narrows the host's gap by 0.03 eV (1%).", "The host was relaxed with its symmetry kept. On a coarser k-mesh that both codes took, VASP's gap with the supercell's PAW files differs from our DFT code's in HSE06 by +0.000 eV (+0.0%), and in DD-RSH-CAM by +0.011 eV (+0.5%).", "DD-RSH-CAM's share of exact exchange comes from the electronic permittivity in r²SCAN, and wasn't made self-consistent. Fitted to the screening in the random-phase approximation on r²SCAN's bands, its inverse range is 1.25 Å⁻¹.", "The search can still miss a lower structure. In 91 settled defects of a random sample, twelve further random starting structures at each charge that they held lowered the least energy at some Fermi level by over 0.1 eV in 11, in r²SCAN's first supercell. The median of those falls was 0.4 eV (17% of the gap), and the largest 1.9 eV. Counting unstable charges too, 27 of 424 states fell by over 0.1 eV. This record's values include no such further random structures.", "To scale any error here, 0.1 eV is 4.4% of this crystal's gap in HSE06. The tests and other runs of ours that the methods' notes cite mostly used earlier builds of the programs."], "on r²SCAN": ["Aligned by the mean electrostatic potential, HSE06's valence-band top lies 0.25 eV below r²SCAN's, and its conduction-band bottom 0.16 eV above r²SCAN's, whose gap is 1.85 eV with the supercell's settings. Unless it is said below, a deep level stays put while those edges move, so its depth changes by that edge's shift.", "With r²SCAN, VASP also relaxed the states that are stable or nearly so in a larger supercell, of 128 atoms whose images lie 15.4 Å apart, and corrected them likewise. That changed their energies by +0.15 eV at 0 and −0.10 eV at −2. The results include those changes, while the structures are the first cell's. Any other charge takes the change of the nearest one that was repeated. Counting from the valence-band top, the first cell alone gave (0/−2) at 2.14 eV. A still larger cell might move (0/−2) and the formation energy by up to as much again, either way.", "The level (0/−2) takes more than one electron at once (negative U), and there the charge −1 lies 1.38 eV higher with its hole self-trapped (and its self-interaction taken out).", "At a charge of −2, it has 4 Ga at 2.05 to 2.08 Å. At a charge of 0, it has 1 P at 1.60 Å and 1 Ga at 1.84 Å.", "From its element at 0 K, whatever else that would form, it costs 3.20 eV less.", "These further numbers aren't settled. The distortion that traps the hole costs 0.36 eV, so that its light would peak at 1.27 eV.", "With the Fermi level at the valence-band top, the formation energy is 5.28 eV at a charge of −1. By these runs that charge is never stable.", "O₂ is taken as no richer than at 1000 K and 1 bar, and all else is at 0 K.", "The chemical potentials rest on energies at 0 K in r²SCAN, by our DFT code, of the elements, the host and any competing phases, each relaxed within its symmetry and searched for lower magnetic states in small cells. Those phases were picked from lists of known and predicted crystals by earlier calculations and learned potentials' estimates, so one may have been missed. Unmeasured cells that seem to be only the host with a little of the guest weren't counted."], "on HSE06": ["Our DFT code then relaxed the perfect cell and three of the defect's structures in HSE06, on the same lattice. The perfect cell's atoms hardly moved. The valence-band top is the perfect cell's highest level, moved by HSE06's step from its k-point to the true top, and the gap of 2.3 eV is HSE06's by our DFT code.", "At each structure's end our DFT code searched for a lower electronic state, with the net spin free. The atoms were held in that search, so it can miss a state that is lower only once they have moved. For the states that count it found none more than 0.03 eV lower.", "With r²SCAN, VASP also relaxed the states that are stable or nearly so in a larger supercell, of 128 atoms whose images lie 15.4 Å apart, and corrected them likewise. That changed their energies by +0.15 eV at 0 and −0.10 eV at −2. HSE06 wasn't run in that cell, and its energies at those charges are given the same changes. A still larger cell might move a level by up to as much again, either way. Any other charge takes the change of the nearest one that was repeated.", "As the Fermi level rises through the gap, the defect's charge goes from 0 to −2. (0/−2) lies 2.06 eV above the valence-band top and 0.20 eV below the conduction-band bottom. It takes more than one electron at once (negative U), and there the charge −1 lies 1.71 eV higher. No positive state was found to be stable in the gap.", "Counting from the valence-band top, the study from r²SCAN's energies, in the same gap, has (0/−2) at 2.01 eV.", "At a charge of −2, it has 4 Ga at 2.04 to 2.07 Å. At a charge of 0, it has 1 P at 1.60 Å and 1 Ga at 1.83 Å.", "The defect's own relaxation in HSE06 gained 0.02 eV at 0, 0.01 eV at −1 and 0.02 eV at −2."], "on DD-RSH-CAM": ["Our DFT code then relaxed the perfect cell and three of the defect's structures in DD-RSH-CAM, on the same lattice. The perfect cell's atoms hardly moved. The valence-band top is the perfect cell's highest level, moved by DD-RSH-CAM's step from its k-point to the true top, and the gap of 2.3 eV is DD-RSH-CAM's by our DFT code. DD-RSH-CAM's share of exact exchange falls from 100% at short range to 11% at long range, which is the inverse of the crystal's electronic permittivity, and is half way between at 0.4 Å.", "At each structure's end our DFT code searched for a lower electronic state, with the net spin free. The atoms were held in that search, so it can miss a state that is lower only once they have moved. For the states that count it found none more than 0.03 eV lower.", "With r²SCAN, VASP also relaxed the states that are stable or nearly so in a larger supercell, of 128 atoms whose images lie 15.4 Å apart, and corrected them likewise. That changed their energies by +0.15 eV at 0 and −0.10 eV at −2. DD-RSH-CAM wasn't run in that cell, and its energies at those charges are given the same changes. A still larger cell might move a level by up to as much again, either way. Any other charge takes the change of the nearest one that was repeated.", "As the Fermi level rises through the gap, the defect's charge goes from 0 to −2. (0/−2) lies 2.09 eV above the valence-band top and 0.23 eV below the conduction-band bottom. It takes more than one electron at once (negative U), and there the charge −1 lies 1.61 eV higher. No positive state was found to be stable in the gap.", "Counting from the valence-band top, the study from r²SCAN's energies, in HSE06's gap of 2.3 eV, has (0/−2) at 2.01 eV. That puts (0/−2) 0.25 eV below HSE06's conduction-band bottom.", "At a charge of −2, it has 4 Ga at 2.03 to 2.06 Å. At a charge of 0, it has 1 P at 1.57 Å and 1 Ga at 1.80 Å.", "The defect's own relaxation in DD-RSH-CAM gained 0.04 eV at 0, 0.01 eV at −1 and 0.04 eV at −2."]}, "run_times": ["HSE06 single point, with a search for lower states, in our DFT code (54 atoms): 18 s on one H100.", "HSE06 relaxation, with a search for lower states, in our DFT code (54 atoms): 11 s on one H100.", "HSE06 band edges of the host in our DFT code (2 atoms): 9 s on 16 vCPUs (AMD EPYC).", "HSE06 relaxation, with a search for lower states, in our DFT code, 3 runs (55 atoms): 683 to 1,045 s each on 8 vCPUs (Intel Xeon).", "DD-RSH-CAM single point, with a search for lower states, in our DFT code (54 atoms): 18 s on one H100.", "DD-RSH-CAM relaxation, with a search for lower states, in our DFT code (54 atoms): 13 s on one H200.", "DD-RSH-CAM band edges of the host in our DFT code (2 atoms): 12 s on 16 vCPUs (AMD EPYC).", "DD-RSH-CAM relaxation, with a search for lower states, in our DFT code, 3 runs (55 atoms): 534 to 1,508 s each on 8 vCPUs (AMD EPYC, Intel Xeon).", "HSE06 single point of a reference in our DFT code (2 atoms): 10 s on 8 vCPUs (AMD EPYC).", "r²SCAN single point, with a search for lower states, in our DFT code, 3 runs (54 to 55 atoms): 36 to 80 s each on 8 vCPUs (AMD EPYC, Intel Xeon).", "r²SCAN single point of a reference in our DFT code (2 atoms): 9 s on 8 vCPUs (AMD EPYC)."]}